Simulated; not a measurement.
{"material": "amorphous SiO₂/largely crystalline HfO₂ with an oxide layer of 75% Sr and 25% Tc", "family": "dipole layers between amorphous silica and largely crystalline hafnia", "design": {"dopant": "Tc", "codopant": "Sr", "share": 75}, "added_cations_1e14_per_cm2": {"Sr": 5.44, "Tc": 1.81}, "method": "Learned potentials made this structure. NEP89 quenched the two films, and PET-MAD relaxed them, and then, with every mass set to 25 u, melted the middle of the stack at 5000 K, held it at 3200 K for 4.5 ps, cooled it to 1400 K in 9 ps and then to 100 K, and relaxed it. r²SCAN at 500 eV (PAW, Γ point, dipole correction) then relaxed it for up to 12 steps, towards 0.12 eV/Å. Atoms tagged 0 stayed where the potentials put them, and those tagged 2 moved as one body. The undoped stacks' and crystalline oxides' values were calculated beforehand in the DFT code, with the same PAW files. A threshold shift is the vacuum step of a blank, which is the same stack with a layer of HfO₂, less this stack's. In trials with Tc alone, no chain of bonds joined the silica to the hafnia in 8 of 11 cells. The shift of such a cell is that of two separate faces with the oxide between them, and not of a bonded gate stack.", "check_against_measurements": "This method missed its check: for six elements, differences between mean shifts were 0.32 V off, where 0.25 was allowed and predicting no change gives 0.44. That supports a large change's direction, and not its size. The other quantities are unchecked. Measured with Sr alone, in other stacks: the most negative of five caps of unknown dose (Kirsch et al., Applied Physics Letters, 2008), whose shifts were 0.25 to 0.6 V in size (Sivasubramani et al., VLSI Symposium 2007). No measured shift was compared for Tc.", "limits": "There is no silicon channel, gate metal or fixed charge, and the layer was put at the interface by hand. The potentials have no explicit long-range electrostatics. PET-MAD's energies favour large dipoles more than r²SCAN's do, so it probably exaggerates differences between layers. The slab's free faces can set its gap. The melt's height is fixed by an assumed volume for each oxide, which the added thickness mostly repeats.", "note": "This is one small glass. Its step scatters from glass to glass by 0.6 to 1.2 V, depending on the layer, so only the mean of many is a prediction. A state's shares are as the DFT code divides it among the atoms, and another division would give other shares.", "zero_of_the_shifts": "The blank only adds HfO₂ to HfO₂, which should shift nothing, yet its vacuum step lies 0.26 ± 0.05 V from that of the stack with no layer, for an unknown cause. So the zero of these shifts is unsure by about that much, and those from the blank were mostly more negative than the measured ones.", "threshold_shift_of_all_cells_V": {"mean": -0.883, "standard_error": 0.09, "cells": 110, "mean_from_the_stack_with_no_layer": -0.602}, "r2SCAN": {"vacuum_step_hafnia_less_silica_eV": 0.711, "slab_gap_eV": 1.766, "highest_filled_state_shares": {"O": 0.96, "Si": 0.0, "Hf": 0.04, "Tc": 0.0, "Sr": 0.0}, "lowest_empty_state_shares": {"O": 0.48, "Si": 0.0, "Hf": 0.02, "Tc": 0.49, "Sr": 0.01}, "threshold_shift_V": -2.062, "largest_force_left_eV_per_angstrom": 0.053, "dopants": {"Sr": {"effective_coordination_number": 5.3, "oxygen_bond_angstrom": 2.525, "share_of_its_oxygens_on_Si": 0.29, "share_of_its_oxygens_on_Hf": 0.58}, "Tc": {"effective_coordination_number": 4.31, "oxygen_bond_angstrom": 1.764, "share_of_its_oxygens_on_Si": 0.0, "share_of_its_oxygens_on_Hf": 0.44}}, "Si_O_Si_bridges": 46, "oxygens_on_one_Si": 4, "O_O_bonds": 0}, "structure_from_the_learned_potentials": {"cell_angstrom": [10.5, 10.5, 30.0], "elements": "O O O O Si O O Si O Si O Si O O O O O Si Si O O Si Si Si O Si O O O Si O O O Si Si O O O Si O Si O O Si O Si O O Si O O O O O Si O O O O O O Si O Si Si O O O Si O O Si O O Hf O O O O O Hf O Hf Hf O O O Hf Hf O Hf Hf O O Hf Hf O O O O O O O O O Hf O O Hf Hf O O O O O O O Hf O O O Hf Hf Hf O Hf Hf O O O Hf O O O Hf O O O Hf O Hf O Hf O Tc Sr O Sr O O O Sr O O Sr O Sr O Sr Tc O O O O O", "tags": "111010101100111010101010011111110101000001110000000000011001110011110001112212122212112122222111111122121221212212112121112111222212211221112122111111111111111111111", "positions_angstrom": [[2.782, 5.646, 11.557], [7.756, 8.214, 9.888], [9.683, 2.021, 12.254], [5.884, 2.443, 5.671], [0.734, 1.665, 11.774], [0.564, 1.267, 5.586], [7.082, 1.997, 12.436], [8.22, 1.629, 8.471], [8.841, 5.941, 9.475], [3.975, 5.231, 10.521], [4.979, 0.571, 7.436], [3.121, 4.092, 7.854], [5.678, 0.114, 13.902], [0.528, 9.234, 9.899], [1.106, 7.834, 12.04], [8.508, 2.124, 5.431], [9.236, 9.136, 11.861], [9.2, 8.319, 6.048], [1.523, 8.208, 9.156], [8.0, 7.351, 5.442], [5.568, 1.091, 9.949], [5.835, 0.018, 8.689], [7.917, 8.205, 11.531], [1.862, 1.843, 8.948], [3.276, 1.653, 5.802], [4.42, 7.781, 9.213], [8.332, 1.959, 10.023], [3.214, 4.991, 9.145], [0.074, 5.377, 11.567], [1.341, 6.379, 11.295], [8.338, 4.123, 11.488], [1.204, 6.718, 9.705], [7.012, 6.582, 7.719], [9.006, 5.522, 11.033], [3.934, 6.487, 6.341], [3.051, 8.512, 9.737], [9.583, 1.3, 7.668], [5.411, 6.386, 5.646], [4.66, 1.943, 6.621], [0.157, 7.94, 5.399], [6.974, 6.236, 6.118], [0.996, 0.047, 12.107], [3.193, 1.905, 9.881], [8.309, 2.487, 11.538], [1.915, 0.639, 7.857], [9.534, 1.0, 6.064], [1.792, 3.168, 7.986], [2.84, 7.321, 5.482], [8.152, 7.243, 8.679], [7.395, 0.229, 8.283], [2.162, 9.77, 5.596], [4.149, 7.168, 7.782], [7.429, 4.682, 5.8], [3.195, 5.057, 6.566], [1.643, 8.293, 5.979], [4.517, 1.674, 12.224], [4.868, 6.605, 10.27], [9.048, 9.944, 5.797], [7.467, 2.858, 7.713], [8.358, 6.673, 11.96], [4.793, 3.836, 10.814], [5.78, 1.618, 13.404], [4.41, 3.12, 7.71], [1.981, 0.748, 6.211], [4.56, 2.186, 10.679], [0.728, 1.777, 10.11], [5.439, 9.037, 9.165], [1.632, 2.647, 12.609], [7.337, 3.072, 6.105], [9.196, 7.953, 7.651], [1.437, 8.235, 7.576], [0.309, 9.198, 11.525], [7.777, 3.433, 20.968], [7.084, 5.821, 20.388], [2.324, 0.551, 24.173], [0.572, 6.949, 24.597], [1.976, 5.656, 14.039], [2.328, 9.797, 22.589], [0.697, 3.162, 21.009], [5.825, 9.805, 22.585], [9.324, 0.552, 24.171], [5.825, 7.278, 22.786], [9.272, 9.439, 20.389], [5.824, 0.554, 24.17], [4.949, 4.48, 18.463], [10.295, 2.143, 18.384], [5.824, 2.028, 22.78], [8.545, 6.219, 17.265], [7.576, 8.391, 23.069], [7.575, 4.509, 24.542], [5.824, 5.804, 24.174], [0.576, 3.137, 23.071], [4.076, 4.508, 24.546], [1.071, 3.258, 15.715], [0.883, 7.065, 18.878], [1.352, 1.937, 19.667], [0.268, 5.976, 17.319], [4.045, 3.245, 20.926], [0.427, 0.265, 20.35], [5.438, 7.704, 18.621], [0.575, 4.507, 24.542], [9.325, 7.273, 22.776], [8.09, 0.571, 20.293], [7.578, 6.951, 24.596], [9.016, 4.487, 16.145], [7.576, 3.141, 23.068], [2.325, 7.27, 22.783], [6.611, 8.599, 12.294], [4.074, 8.389, 23.073], [9.084, 5.322, 20.524], [7.575, 9.759, 24.544], [0.573, 9.757, 24.54], [7.493, 8.481, 20.959], [2.325, 2.02, 22.781], [6.594, 5.819, 16.909], [4.105, 8.682, 20.943], [4.073, 6.95, 24.601], [5.768, 4.159, 20.255], [9.326, 2.023, 22.782], [4.371, 7.59, 15.956], [9.233, 7.006, 19.213], [2.605, 4.821, 20.3], [4.074, 3.14, 23.071], [0.26, 3.898, 17.318], [1.752, 7.903, 15.458], [2.23, 9.542, 20.374], [2.324, 5.8, 24.175], [5.824, 4.556, 22.587], [4.074, 1.7, 24.597], [4.076, 9.758, 24.546], [8.393, 2.256, 19.369], [7.574, 1.702, 24.595], [9.322, 9.801, 22.586], [3.022, 0.766, 19.809], [5.721, 7.382, 20.472], [9.326, 4.55, 22.585], [0.575, 1.698, 24.6], [6.443, 2.491, 19.04], [4.6, 6.229, 17.564], [8.725, 10.218, 15.299], [9.324, 5.803, 24.168], [1.934, 3.671, 18.685], [0.576, 8.386, 23.068], [2.327, 4.549, 22.59], [8.247, 10.106, 16.919], [5.461, 0.572, 20.427], [8.114, 1.334, 17.33], [10.308, 4.149, 13.968], [6.577, 9.735, 17.014], [0.708, 5.693, 20.406], [8.973, 4.336, 18.813], [6.552, 3.408, 16.644], [0.514, 8.34, 20.926], [8.41, 7.926, 16.376], [6.418, 8.387, 14.861], [2.749, 6.23, 18.779], [4.42, 9.524, 12.146], [9.288, 9.596, 18.266], [3.091, 3.378, 14.435], [2.959, 6.902, 14.878], [3.772, 7.606, 13.48], [3.535, 5.367, 15.912], [1.792, 8.789, 18.638], [5.508, 2.741, 14.504], [4.43, 5.817, 20.708]]}, "structure_after_r2SCAN": {"cell_angstrom": [10.5, 10.5, 30.0], "elements": "O O O O Si O O Si O Si O Si O O O O O Si Si O O Si Si Si O Si O O O Si O O O Si Si O O O Si O Si O O Si O Si O O Si O O O O O Si O O O O O O Si O Si Si O O O Si O O Si O O Hf O O O O O Hf O Hf Hf O O O Hf Hf O Hf Hf O O Hf Hf O O O O O O O O O Hf O O Hf Hf O O O O O O O Hf O O O Hf Hf Hf O Hf Hf O O O Hf O O O Hf O O O Hf O Hf O Hf O Tc Sr O Sr O O O Sr O O Sr O Sr O Sr Tc O O O O O", "tags": "111010101100111010101010011111110101000001110000000000011001110011110001112212122212112122222111111122121221212212112121112111222212211221112122111111111111111111111", "positions_angstrom": [[2.787, 5.623, 11.524], [7.756, 8.218, 9.878], [9.717, 2.038, 12.228], [5.884, 2.443, 5.671], [0.762, 1.669, 11.758], [0.564, 1.267, 5.586], [7.109, 2.01, 12.4], [8.22, 1.629, 8.471], [8.857, 5.943, 9.442], [3.992, 5.232, 10.506], [4.979, 0.571, 7.436], [3.121, 4.092, 7.854], [5.71, 0.172, 13.893], [0.529, 9.237, 9.882], [1.106, 7.834, 12.008], [8.508, 2.124, 5.431], [9.246, 9.144, 11.835], [9.2, 8.319, 6.048], [1.534, 8.213, 9.159], [8.0, 7.351, 5.442], [5.565, 1.085, 9.94], [5.835, 0.018, 8.689], [7.932, 8.21, 11.527], [1.862, 1.843, 8.948], [3.276, 1.653, 5.802], [4.423, 7.787, 9.212], [8.35, 1.955, 10.012], [3.226, 4.996, 9.132], [0.088, 5.375, 11.518], [1.357, 6.378, 11.285], [8.352, 4.126, 11.437], [1.234, 6.718, 9.688], [7.012, 6.582, 7.719], [9.023, 5.526, 11.001], [3.934, 6.487, 6.341], [3.062, 8.535, 9.72], [9.583, 1.3, 7.668], [5.411, 6.386, 5.646], [4.66, 1.943, 6.621], [0.157, 7.94, 5.399], [6.974, 6.236, 6.118], [1.011, 0.053, 12.082], [3.201, 1.908, 9.866], [8.34, 2.495, 11.523], [1.915, 0.639, 7.857], [9.534, 1.0, 6.064], [1.792, 3.168, 7.986], [2.84, 7.321, 5.482], [8.152, 7.243, 8.679], [7.395, 0.229, 8.283], [2.162, 9.77, 5.596], [4.149, 7.168, 7.782], [7.429, 4.682, 5.8], [3.195, 5.057, 6.566], [1.643, 8.293, 5.979], [4.543, 1.707, 12.21], [4.879, 6.607, 10.25], [9.048, 9.944, 5.797], [7.467, 2.858, 7.713], [8.372, 6.674, 11.92], [4.822, 3.842, 10.769], [5.815, 1.667, 13.388], [4.41, 3.12, 7.71], [1.981, 0.748, 6.211], [4.563, 2.194, 10.669], [0.724, 1.767, 10.089], [5.452, 9.029, 9.126], [1.697, 2.659, 12.533], [7.337, 3.072, 6.105], [9.196, 7.953, 7.651], [1.437, 8.235, 7.576], [0.318, 9.204, 11.514], [7.99, 3.635, 20.688], [7.274, 6.014, 20.097], [2.541, 0.741, 23.898], [0.788, 7.14, 24.322], [1.945, 5.731, 13.956], [2.544, 9.988, 22.314], [1.025, 3.376, 20.737], [6.042, 9.995, 22.31], [9.54, 0.742, 23.896], [6.041, 7.468, 22.511], [9.479, 9.636, 20.129], [6.041, 0.745, 23.895], [5.264, 4.715, 18.151], [10.489, 2.349, 18.192], [6.041, 2.218, 22.505], [8.716, 6.48, 17.027], [7.792, 8.582, 22.794], [7.792, 4.7, 24.267], [6.041, 5.995, 23.899], [0.792, 3.328, 22.796], [4.292, 4.699, 24.271], [1.138, 3.366, 15.578], [1.058, 7.288, 18.654], [1.595, 2.1, 19.404], [0.43, 6.197, 17.091], [4.23, 3.44, 20.635], [0.667, 0.46, 20.111], [5.618, 7.914, 18.361], [0.791, 4.698, 24.268], [9.542, 7.463, 22.502], [8.3, 0.764, 20.019], [7.794, 7.142, 24.321], [9.132, 4.73, 15.929], [7.792, 3.332, 22.794], [2.541, 7.461, 22.508], [6.629, 8.606, 12.287], [4.29, 8.58, 22.798], [9.261, 5.527, 20.281], [7.791, 9.95, 24.269], [0.79, 9.947, 24.265], [7.695, 8.681, 20.678], [2.541, 2.211, 22.507], [6.749, 6.206, 16.517], [4.315, 8.866, 20.673], [4.289, 7.14, 24.326], [5.964, 4.341, 19.99], [9.542, 2.214, 22.507], [4.287, 7.815, 15.812], [9.401, 7.255, 18.966], [2.752, 4.983, 20.088], [4.29, 3.331, 22.796], [0.432, 4.123, 17.18], [1.761, 8.068, 15.174], [2.461, 9.73, 20.104], [2.541, 5.991, 23.9], [6.04, 4.746, 22.312], [4.29, 1.891, 24.322], [4.292, 9.949, 24.271], [8.574, 2.445, 19.09], [7.79, 1.892, 24.32], [9.539, 9.991, 22.311], [3.26, 0.93, 19.492], [5.926, 7.569, 20.21], [9.542, 4.74, 22.31], [0.791, 1.889, 24.326], [6.619, 2.665, 18.783], [4.687, 6.451, 17.38], [8.995, 10.476, 15.039], [9.541, 5.994, 23.894], [2.144, 3.857, 18.414], [0.792, 8.577, 22.793], [2.543, 4.74, 22.315], [8.508, 10.337, 16.652], [5.7, 0.696, 20.113], [8.363, 1.583, 17.055], [10.328, 4.198, 13.888], [6.839, 9.978, 16.829], [0.854, 5.878, 20.149], [9.153, 4.547, 18.552], [6.736, 3.701, 16.418], [0.734, 8.524, 20.634], [8.666, 8.208, 16.161], [6.51, 8.386, 14.931], [2.906, 6.394, 18.551], [4.473, 9.58, 12.188], [9.576, 9.868, 17.998], [3.153, 3.482, 14.375], [2.974, 7.008, 14.711], [3.822, 7.561, 13.274], [3.665, 5.513, 15.717], [2.056, 8.955, 18.371], [5.57, 2.846, 14.422], [4.628, 5.995, 20.403]]}, "run_times": ["melt and quench of 2 cells with the learned potential PET-MAD, 64 runs (165 atoms): 2,570 to 5,866 s each on 4 vCPUs (AMD EPYC, Intel Xeon).", "r²SCAN relaxation, 127 runs (165 atoms): 171 to 1,228 s each on 16 vCPUs (AMD EPYC, Intel Xeon).", "HSE06 single point, 4 runs (165 atoms): 699 to 2,235 s each on 16 vCPUs (AMD EPYC, Intel Xeon)."]}